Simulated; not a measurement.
{"formula": "Ag3NSeO3", "space_group": "R3c", "property": "surface energy and band edges", "of": {"face": "(1 0 -1 1)", "terminations": ["AgNO, with Ag at 0.84 Å beneath it as cut", "O, with O at 0.38 Å and Ag at 1.05 Å beneath it as cut"]}, "method": {"name": "r²SCAN on a slab", "program": "dft"}, "notes": ["The slab's two sides differ, so its energy and stress are their means, and any pair of numbers is in the order of the terminations.", "The slab is bare and stoichiometric. A learned potential (PET-OMat) chose its cut.", "The remaining notes are on the crystal's structure and ground state.", "r²SCAN puts Cu's and Ag's filled d levels too high, so such a compound's gap is typically 0.8 to 1.5 eV too narrow, and can close."], "caution": "Some of these results are doubtful; see the notes after them.", "values": {"mean_surface_energy_J_per_m2": null, "ionisation_energy_eV": null, "electron_affinity_eV": null}, "structure": {"cell": {"a": 8.462, "c": 11.555}, "sites": [["Ag", "18b", 0.0609, 0.2614, 0], ["N", "6a", 0, 0, 0.068], ["Se", "6a", 0, 0, 0.2174], ["O", "18b", 0.0733, 0.2086, 0.2726]], "relaxed_in": "r²SCAN", "starting_structure": "a measured one from the Crystallography Open Database", "slab": {"atoms": 48, "thickness_A": 18.6, "surface_cell": {"a": 6.22, "b": 6.22, "gamma": 94.3}}}, "ground_state": {"method": "r²SCAN", "program": "dft", "energy_above_hull_meV_per_atom": 327, "magnetic_order": "none"}, "notes_on_the_results": {"notes": ["As cut, the slab has an electric field inside, from a polar cut or from charge that passes between its sides, and it wasn't relaxed. Another termination of this face needn't have one. Such a field tilts a slab's levels, and makes its energy depend on its thickness. So its figures are unreliable, and none is given as a value.", "The cut breaks 2.6 Ag–N (2.15 Å) and 2.6 Ag–O (2.18 Å) bonds per nm², besides 10.4 Ag–O (2.78 to 2.79 Å) and 2.6 Ag–Ag (3.13 Å) contacts, for the two new faces together."], "on_the_method": {"known_error": "None applies, since it gives no value."}}, "run_times": {"this_property": ["The learned potential PET-OMat, first guess at the structure, which DFT may not use (16 atoms): 18 s on 4 vCPUs (AMD EPYC).", "The learned potential PET-OMat, screening and relaxations of candidate slabs, 3 runs (at most 128 atoms): from 2.3 min (1 face) to 10 min (12 faces) on 16 vCPUs, summing to 16 min.", "r²SCAN single point, 21 runs: from 19 s (48 atoms, 6 k-points, cell with vacuum) to 17 min (160 atoms, 28 k-points, cell with vacuum) on 16 vCPUs, summing to 78 min.", "r²SCAN single point, 3 runs (16 atoms): from 39 s (144 k-points) to 43 s (150 k-points) on 4 vCPUs (AMD EPYC), summing to 2.0 min.", "r²SCAN relaxation in a fixed cell, 8 runs (cell with vacuum): from 97 s (48 atoms, 12 k-points, 9 steps) to 20 min (160 atoms, 15 k-points, 10 steps) on 16 vCPUs, summing to 53 min.", "r²SCAN single point, 2 runs (cell with vacuum): 75 s (96 atoms, 6 k-points) and 14 min (160 atoms, 28 k-points) on 16 vCPUs (AMD EPYC).", "r²SCAN single point with band energies (160 atoms, 28 k-points, bands at 17 k-points, cell with vacuum): 19 min on 16 vCPUs (AMD EPYC).", "HSE06 single point (16 atoms, 80 k-points): 49 s on 16 vCPUs (AMD EPYC).", "r²SCAN single point with band energies, 2 runs (16 atoms, bands at 1 k-point): 17 s (80 k-points) and 18 s (108 k-points) on 4 vCPUs (AMD EPYC).", "r²SCAN single point with band energies, 2 runs (bands at 17 k-points, cell with vacuum): 3.2 min (80 atoms, 20 k-points) and 8.3 min (96 atoms, 42 k-points) on 16 vCPUs (AMD EPYC).", "HSE06 single point (96 atoms, 6 k-points, cell with vacuum): 13 min on 32 vCPUs (Intel Xeon).", "HSE06 single point (64 atoms, 9 k-points, cell with vacuum): 9.2 min on 16 vCPUs (AMD EPYC).", "HSE06 single point (48 atoms, 6 k-points, cell with vacuum): 20 min on 16 vCPUs (AMD EPYC).", "Together these used 66 vCPU-hours.", "These runs were for 5 cuts of its faces together."]}}